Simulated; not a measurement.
{"formula": "BaLaTe4", "space_group": "C2/m", "property": "phonon spectrum", "method": {"name": "harmonic phonons by finite displacements in r²SCAN+rVV10", "program": "The DFT code for the forces and phonopy 4.13 for the interpolation, with our own scripts for the force constants and sums", "known_error": "In our tests on crystals that r²SCAN makes metals without moments, the entropy at 298 K was typically 2% from the measured one and at worst 13% too low (13 crystals), the highest optical frequency at Γ, without any longitudinal shift, typically 4% and at worst 14% (14), and the zone's boundary wasn't tested."}, "notes": ["The force constants are from frozen waves at 6 distinct wavevectors, on a superlattice that is at least 12 Å across.", "The electrons are smeared by 0.15 eV, which weakens any anomaly that comes from the Fermi surface.", "The sums over the modes are given whether or not the crystal survives to each temperature, and leave out anharmonicity, thermal expansion and the electrons' part.", "The k-points can move a metal's low modes far: in our tests a denser mesh raised one by half in one metal, and made a large imaginary one real in another.", "An instability that the Fermi surface causes between the calculated wavevectors could be missed, as could a weak one to a uniform strain.", "The Debye temperature is that of a Debye spectrum with the same mean frequency, and can lie far from the usual one, which rests on the sound waves.", "The dispersion's lines are in the reciprocal axes of the conventional cell, and run from Γ up to the wave that doubles the primitive cell. A point with * is interpolated, which is least sure for the lowest branches, and can make a real mode imaginary.", "Wavevectors q are in the reciprocal axes of the conventional cell.", "The values leave out spin–orbit coupling."], "structure": {"cell": {"a": 16.134, "b": 6.27, "c": 10.82, "beta": 127.89}, "sites": [["Ba", "4i", 0.1022, 0, 0.3054], ["La", "4i", 0.3686, 0, 0.241], ["Te", "4i", 0.0973, 0, 0.6458], ["Te", "4i", 0.379, 0, 0.5522], ["Te", "8j", 0.1369, 0.2544, 0.0378]], "relaxed_in": "r²SCAN+rVV10", "starting_structure": "a calculated one, made by putting other elements into a structure from the Materials Project or the Crystallography Open Database and relaxing it with the learned potential PET-OMat"}, "values": {"has_imaginary_modes": false, "highest_frequency_cm-1": 182, "optical_frequencies_at_gamma_cm-1": [47, 50, 52, 55, 57, 59, 60, 61, 64, 67, 67, 68, 82, 84, 84, 85, 87, 88, 90, 90, 90, 94, 98, 104, 115, 115, 123, 123, 125, 126, 139, 149, 181], "frequencies_at_zone_boundary_cm-1": {"q = (1, 0, 1/2)": [24, 31, 40, 42, 48, 49, 51, 52, 53, 56, 57, 62, 65, 66, 71, 75, 78, 79, 80, 88, 89, 92, 93, 94, 98, 101, 104, 112, 112, 122, 123, 126, 130, 139, 149, 181], "q = (1, 0, 0)": [24, 32, 34, 37, 39, 47, 48, 49, 55, 61, 62, 64, 67, 71, 74, 79, 80, 82, 87, 88, 88, 91, 93, 93, 94, 95, 99, 112, 117, 123, 123, 123, 127, 141, 147, 182], "q = (0, 0, 1/2)": [33, 34, 35, 37, 45, 47, 54, 57, 58, 61, 62, 63, 65, 66, 69, 76, 78, 81, 84, 85, 85, 91, 93, 94, 96, 100, 102, 115, 116, 121, 122, 123, 132, 141, 147, 182], "q = (1/2, 1/2, 1/2)": [40, 43, 46, 47, 53, 56, 62, 64, 68, 73, 74, 74, 79, 79, 82, 86, 86, 90, 91, 93, 96, 97, 99, 100, 102, 107, 112, 113, 115, 120, 123, 124, 125, 133, 134, 181], "q = (1/2, 1/2, 0)": [42, 44, 51, 52, 55, 57, 58, 62, 64, 70, 72, 75, 77, 78, 80, 85, 86, 89, 90, 93, 95, 98, 100, 101, 104, 109, 112, 114, 114, 121, 121, 123, 127, 133, 134, 181]}, "dispersion_cm-1": {"(ζ, 0, 0)": {"ζ = 0": [0, 0, 0, 47, 50, 52, 55, 57, 59, 60, 61, 64, 67, 67, 68, 82, 84, 84, 85, 87, 87, 90, 90, 90, 94, 98, 104, 115, 115, 123, 123, 125, 126, 139, 149, 181], "ζ = 1/2*": [14, 20, 39, 44, 45, 48, 51, 52, 53, 61, 62, 63, 65, 68, 74, 77, 80, 81, 86, 87, 90, 90, 91, 93, 94, 100, 101, 113, 115, 123, 123, 124, 128, 140, 148, 181], "ζ = 1": [24, 32, 34, 37, 39, 47, 48, 49, 55, 61, 62, 64, 67, 71, 74, 79, 80, 82, 87, 88, 88, 91, 93, 93, 94, 95, 99, 112, 117, 123, 123, 123, 127, 141, 147, 182]}, "(0, ζ, 0)": {"ζ = 0": [0, 0, 0, 47, 50, 52, 55, 57, 59, 60, 61, 64, 67, 67, 68, 82, 84, 84, 85, 87, 87, 90, 90, 90, 94, 98, 104, 115, 115, 123, 123, 125, 126, 139, 149, 181], "ζ = 1/2*": [38, 44, 48, 49, 55, 56, 60, 64, 66, 70, 72, 75, 76, 80, 81, 85, 88, 89, 90, 93, 96, 96, 100, 101, 103, 110, 112, 114, 114, 120, 122, 124, 125, 133, 133, 181], "ζ = 1": [24, 32, 34, 37, 39, 47, 48, 49, 55, 61, 62, 64, 67, 71, 74, 79, 80, 82, 87, 88, 88, 91, 93, 93, 94, 95, 99, 112, 117, 123, 123, 123, 127, 141, 147, 182]}, "(0, 0, ζ)": {"ζ = 0": [0, 0, 0, 47, 50, 52, 55, 57, 59, 60, 61, 64, 67, 67, 68, 82, 84, 84, 85, 87, 87, 90, 90, 90, 94, 98, 104, 115, 115, 123, 123, 125, 126, 139, 149, 181], "ζ = 1/4*": [18, 19, 27, 45, 47, 49, 52, 56, 61, 61, 63, 65, 66, 66, 69, 79, 81, 83, 84, 85, 86, 90, 91, 92, 96, 100, 102, 114, 115, 122, 123, 123, 129, 140, 148, 181], "ζ = 1/2": [33, 34, 35, 37, 45, 47, 54, 57, 58, 61, 62, 63, 65, 66, 69, 76, 78, 81, 84, 85, 85, 91, 93, 94, 96, 100, 102, 115, 116, 121, 122, 123, 132, 141, 147, 182]}}, "density_of_states": {"bin_width_cm-1": 10, "percent_of_modes": [0, 0, 2, 3, 6, 10, 11, 11, 13, 13, 6, 8, 9, 4, 2, 0, 0, 0, 3]}, "mean_frequency_cm-1": 88, "mean_frequency_by_element_cm-1": {"Ba": 81, "La": 101, "Te": 86}, "debye_temperature_of_the_mean_frequency_K": 168, "widest_gap_cm-1": 32, "branch_groups": [{"branches": 35, "range_cm-1": [0, 149], "kinetic_energy_percent": {"Te": 66, "Ba": 17, "La": 17}}, {"branches": 1, "range_cm-1": [181, 182], "kinetic_energy_percent": {"Te": 100}}], "zero_point_energy_meV_per_atom": 16.3, "vibrational_free_energy_meV_per_atom": {"50 K": 15, "100 K": 6, "200 K": -27, "298 K": -72, "600 K": -254, "1000 K": -555}, "vibrational_entropy_J_per_K_mol_atoms": {"50 K": 9.8, "100 K": 22.8, "200 K": 38.8, "298 K": 48.5, "600 K": 65.8, "1000 K": 78.5}, "isochoric_heat_capacity_J_per_K_mol_atoms": {"50 K": 15.2, "100 K": 21.6, "200 K": 24.0, "298 K": 24.5, "600 K": 24.8, "1000 K": 24.9}, "isochoric_specific_heat_at_298_K_J_per_g_K": 0.187, "mean_on_site_force_constant_N_per_m": {"Ba": 58, "La": 93, "Te": 64}, "rms_displacement_along_one_axis_at_298_K_Å": {"Ba": 0.117, "La": 0.106, "Te": 0.117}, "rms_displacement_along_one_axis_at_0_K_Å": {"Ba": 0.042, "La": 0.039, "Te": 0.043}, "rms_displacement_by_axis_at_298_K_Å": {"Ba": {"a": 0.115, "b": 0.108, "c": 0.124}, "La": {"a": 0.111, "b": 0.092, "c": 0.117}, "Te": {"a": 0.127, "b": 0.108, "c": 0.123}}}, "ground_state": {"method": "r²SCAN+rVV10", "program": "dft", "energy_above_hull_meV_per_atom": 36, "magnetic_order": "none"}, "notes_on_the_results": {"notes": ["The zone's boundary is listed only where a wave doubles the cell. The softest mode there has 71% of its kinetic energy on Te and 20% on La, and moves the atoms mostly along b."]}, "run_times": {"this_property": ["r²SCAN+rVV10 single point, 92 runs: from 26 s (12 atoms, 192 k-points) to 3.5 min (24 atoms, 96 k-points) on 16 vCPUs, summing to 2.6 h.", "phonopy, phonon spectrum and thermal properties from given force constants (12 atoms): 1 s on 4 vCPUs (AMD EPYC).", "phonopy, phonon density of states from given force constants (12 atoms): 1 s on 4 vCPUs (AMD EPYC).", "phonopy, phonon dispersion from given force constants (12 atoms): 1 s on 4 vCPUs (AMD EPYC).", "Together these used 42 vCPU-hours."]}}